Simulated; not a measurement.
{"formula": "La2Ni3RuSb4", "space_group": "P-4m2", "property": "orbital make-up of the electronic states", "method": {"name": "r²SCAN, with Löwdin's projections of the states", "program": "our DFT code", "known_error": "In our tests on 61 crystals, our DFT code and VASP agreed within 0.05 eV on a centre and 1 point on a share nine times in ten, but another choice of orbitals often changes a share by 10 to 60% of itself, and typically moves a centre by 0.1 eV, or by 0.3 for an early metal's d and 0.7 for a metal's p."}, "notes": ["Our DFT code projects the states on free atoms' orbitals, made orthogonal by Löwdin's method, and our own script averages over energy, so counts and shares are approximate.", "A shell's centre is the mean energy of the middle 80% of its filled states, over all its element's atoms, and its marks are the means around their 10% and 90% points. Its count includes its share of the bonds, so a formally empty shell has one too.", "Energies are from the Fermi level, and states are counted down to −12 eV, or −17 for La 5d, Sb 5s and Sb 5p. A shell may have gaps between its marks, so its centre is a mean and needn't be a level. Weight in a distant band can pull a mark far out, and the centre too.", "Densities of states are of both spins, and are converged to about 5%, except beside narrow peaks and in dips. Those at the Fermi level are averaged over about 0.1 eV, so beside a steep edge they take in its tail.", "The rest of the states lies in shells that aren't named, such as most elements' outer s, or in no orbital, as between the atoms. Most metals' empty p shells aren't projected on, so their neighbours' counts and shares take in part of that weight.", "The d shell of La is wide enough to take in part of the neighbours' states, so its weight in the filled states and at the Fermi level can be too high.", "The f shell of La is empty in the free atom, so its count is mixed in from other states, and its weight in the filled states and at the Fermi level depends much on the projection.", "These states are calculated without spin–orbit coupling, which would split Sb 5p.", "The remaining notes are on the crystal's structure and ground state.", "The magnetic orders were compared without spin–orbit coupling, which is strong on Ru, and can change which is lowest.", "r²SCAN can give a metal moments that are too large, or that the real one lacks, and can choose the wrong order."], "caution": "The crystal's structure or ground state is in some doubt; see the notes after the results.", "values": {"filled_shells": {"La 5d": {"electrons_per_atom": 2.3, "centre_eV": -2.69, "lower_mark_eV": null, "upper_mark_eV": -0.4}, "La 4f": {"electrons_per_atom": 0.2, "centre_eV": -1.72, "lower_mark_eV": -4.8, "upper_mark_eV": -0.2}, "Ni 3d": {"electrons_per_atom": 8.9, "centre_eV": -2.08, "lower_mark_eV": -3.6, "upper_mark_eV": -1.1}, "Ru 4d": {"electrons_per_atom": 7.6, "centre_eV": -2.1, "lower_mark_eV": -4.3, "upper_mark_eV": -0.6}, "Sb 5s": {"electrons_per_atom": 1.5, "centre_eV": -10.07, "lower_mark_eV": -11.6, "upper_mark_eV": -5.4}, "Sb 5p": {"electrons_per_atom": 3.5, "centre_eV": -3.81, "lower_mark_eV": -6.0, "upper_mark_eV": -1.2}}, "states_at_the_fermi_level_per_eV_per_atom": 0.46, "mean_states_per_eV_per_atom_in_ranges_from_the_fermi_level": {"−1.5 to 0 eV": 0.82, "−0.3 to 0 eV": 0.6, "0 to 0.3 eV": 0.37, "0 to 1.5 eV": 0.44}, "shares_at_the_fermi_level_percent": {"Ni 3d": 24, "Sb 5p": 22, "La 5d": 21, "Ru 4d": 17, "Sb 5s": 4, "La 4f": 4, "the rest": 7}, "states_at_the_fermi_level_per_eV_per_atom_of_its_element": {"La 5d": 0.49, "La 4f": 0.093, "Ni 3d": 0.37, "Ru 4d": 0.8, "Sb 5s": 0.047, "Sb 5p": 0.25}}, "structure": {"cell": {"a": 4.503, "c": 10.184}, "sites": [["La", "2g", 0, 0.5, 0.2443], ["Ni", "1a", 0, 0, 0], ["Ni", "2g", 0, 0.5, 0.6181], ["Ru", "1b", 0.5, 0.5, 0], ["Sb", "1c", 0.5, 0.5, 0.5], ["Sb", "1d", 0, 0, 0.5], ["Sb", "2g", 0, 0.5, 0.8666]], "relaxed_in": "r²SCAN", "starting_structure": "a calculated one from the Alexandria database"}, "ground_state": {"method": "r²SCAN", "program": "our DFT code", "energy_above_hull_meV_per_atom": 46, "magnetic_order": "ferromagnetic", "kind_of_order_is_decided_in_this_method": false}, "notes_on_the_results": {"notes": ["Part of La 5d lies far down, among the s bands, which pull its lower mark down to −8.1 eV, so that isn't given as a value.", "Within 1.5 eV of the Fermi level the density of states, per eV and atom and averaged over about 0.1 eV, is highest (1.73) at the lower end of that range. Within 1.5 eV of the Fermi level it is lowest (0.29) at +1.20 eV.", "The remaining notes are on the crystal's structure and ground state.", "The magnetic order is undecided, since the lowest states are too close to rank with confidence."]}, "run_times": {"this_property": ["Our DFT code, r²SCAN single point with density of states (10 atoms, 256 k-points, 1,575-point k-mesh for the density of states, spin-polarised): 65 s on 16 vCPUs (AMD EPYC)."]}}